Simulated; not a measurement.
{"formula": "CdGa2TeO6", "space_group": "C2/c", "property": "relaxed structure and formation energy", "method": {"name": "r²SCAN", "program": "dft", "known_error": "On oxides and halides in our tests, it missed measured formation enthalpies by 0.07 eV per atom and volumes by 1% on average. Its competing phases and elements may have used any of our builds. Put on one zero, their energies agreed within 0.13 meV per atom in nine of ten, but about one magnetic run in fifty ended in another state."}, "notes": ["A learned potential took the relaxation's first steps, and DFT finished it. No distortion of lower symmetry was looked for, except any that an order of spins or orbitals brings, so the crystal may be unstable against one.", "The values with spin–orbit coupling rest on a further run, with no atom moved. All the others leave it out.", "The hull is built from a list of measured and predicted phases of these elements, in the same method. Most of those were relaxed by a learned potential and then loosely by DFT, which in a few left the potential's cell as it was.", "A label such as O1 counts that element's sites, in the structure's order.", "The formation energy is relative to hcp Cd, α-Ga, trigonal Te and O₂ molecules.", "Our list of phases has no other structure of this formula, so none was compared.", "The gap in r²SCAN is typically 20 to 30% too narrow, by our tests."], "values": {"formation_energy_eV_per_atom": -1.603, "energy_above_hull_meV_per_atom": 60, "cohesive_energy_eV_per_atom": 4.21, "band_gap_eV": 3.24, "gap_is_direct": false, "least_direct_gap_eV": 3.26, "density_g_per_cm3": 6.02, "volume_Å3_per_atom": 13.12, "magnetic_order": "none", "formation_energy_with_spin_orbit_eV_per_atom": -1.596, "band_gap_with_spin_orbit_eV": 3.21, "least_direct_gap_with_spin_orbit_eV": 3.23, "dimensions_of_bonding": 3, "is_polar": false, "nearest_neighbours_Å": {"Ga–O": 1.82, "Te–O": 1.97, "Cd–O": 2.2}, "neighbours": {"Cd": "6 O (2 at 2.20, 2 at 2.34 and 2 at 2.36 Å)", "Ga": "4 O at 1.82 to 1.91 Å [GaO₄ tetrahedron, angles 102 to 115°]", "Te": "4 O (2 at 1.97 and 2 at 2.07 Å)", "O1": "1 Ga at 1.91 Å, 1 Te at 1.97 Å (Ga–O–Te 129°) and 2 Cd at 2.34 and 2.36 Å", "O2": "1 Ga at 1.84 Å, 1 Te at 2.07 Å and 1 Cd at 2.20 Å", "O3": "2 Ga at 1.82 and 1.83 Å (132° apart)"}, "shortest_distances_of_other_pairs_Å": {"Ga–Ga": 3.34, "Cd–Cd": 3.34, "Cd–Ga": 3.48}, "lowest_mixture_of_other_formulas": [{"formula": "Ga2O3", "space_group": "C2/m", "share_of_atoms": 0.5, "formation_energy_eV_per_atom": -2.087, "structure_is_from": "the Materials Project"}, {"formula": "CdTeO3", "space_group": "P2_1/c", "share_of_atoms": 0.5, "formation_energy_eV_per_atom": -1.239, "structure_is_from": "the Materials Project"}], "energy_above_that_mixture_meV_per_atom": 60}, "structure": {"cell": {"a": 10.361, "b": 9.08, "c": 5.76, "beta": 104.47}, "sites": [["Cd", "4e", 0, 0.0937, 0.25], ["Ga", "8f", 0.2068, 0.4074, 0.2499], ["Te", "4e", 0, 0.7175, 0.25], ["O", "8f", 0.1046, 0.122, 0.6578], ["O", "8f", 0.1192, 0.2461, 0.0906], ["O", "8f", 0.1687, 0.4382, 0.5387]], "relaxed_in": "r²SCAN", "before_relaxation": {"source": "a calculated one from the Alexandria database", "space_group": "C2/c", "cell": {"a": 10.411, "b": 9.304, "c": 5.786, "beta": 103.69}, "sites": [["Cd", "4e", 0, 0.0923, 0.25], ["Ga", "8f", 0.204, 0.4075, 0.2525], ["Te", "4e", 0, 0.7179, 0.25], ["O", "8f", 0.106, 0.1211, 0.6579], ["O", "8f", 0.1182, 0.2482, 0.0922], ["O", "8f", 0.1643, 0.4381, 0.5438]]}}, "notes_on_the_results": {"notes": ["Through its 6 O, Cd shares edges with 2 Cd and 3 Te, and corners with 6 Ga. Through its 4 O, Ga shares corners with 3 Cd, 2 Ga (Ga–O–Ga 132°) and 2 Te. Through its 4 O, Te shares edges with 3 Cd, and corners with 4 Ga.", "No moments survive from a start with parallel spins.", "The band gap is indirect, from a point near k = (0.83, 0, 0.17) to the zone-boundary point k = (1, 0, 0). At their nearest, the two edges' k-points lie 0.19 Å⁻¹ apart. The least direct gap lies at the zone-boundary point k = (1, 0, 0). Here k is in the reciprocal axes of the conventional cell."]}, "run_times": {"relaxation_and_ground_state": ["The learned potential PET-MAD, first guess at the structure, which DFT may not use (20 atoms): 15 s on 4 vCPUs (AMD EPYC).", "r²SCAN single point, 2 runs (20 atoms): 9 s (30 k-points) and 19 s (40 k-points, spin-polarised) on 4 vCPUs (Intel Xeon).", "r²SCAN single point (20 atoms, 144 k-points): 18 s on 16 vCPUs (Intel Xeon).", "r²SCAN relaxation (20 atoms, 40 k-points, 8 steps): 31 s on 16 vCPUs (AMD EPYC).", "r²SCAN single point with band energies (20 atoms, 40 k-points, bands at 88 k-points): 22 s on 16 vCPUs (Intel Xeon).", "r²SCAN single point with band energies, 2 runs (20 atoms, 40 k-points): 15 s (bands at 17 k-points) and 29 s (bands at 22 k-points) on 4 vCPUs (Intel Xeon).", "r²SCAN+SOC single point with band energies (20 atoms, 30 k-points, bands at 13 k-points): 56 s on 16 vCPUs (Intel Xeon).", "Together these used 40 vCPU-minutes."]}}